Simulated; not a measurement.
{"formula": "EuAu3(CN)6·3H2O", "space_group": "P6_3/mcm", "property": "surface energy and work function", "of": {"face": "(1 0 -1 2)", "terminations": ["H, with N at 0.18 Å, HO at 0.79 Å, half a plane of C at 1.09 Å and NH at 2.26 Å beneath it as cut", "N, with half a plane of C at 0.51 Å, H at 1.13 Å, N at 1.31 Å, Au at 1.39 Å and HO at 1.92 Å beneath it as cut"]}, "method": {"name": "r²SCAN+rVV10 on a slab", "program": "dft"}, "notes": ["The cut isn't flat, but goes round some atoms.", "The cut breaks 4.4 Eu–N (2.61 to 2.62 Å) bonds per nm², besides 4.4 H···N (1.95 to 1.96 Å) hydrogen bonds, for the two new faces together.", "The slab's two sides differ, so its energy and stress are their means, and any pair of numbers is in the order of the terminations.", "The slab is bare and stoichiometric. A learned potential (PET-OMat) chose its cut and starting positions, from which r²SCAN+rVV10 relaxed it, with its middle held.", "The values leave out spin–orbit coupling.", "The remaining notes are on the crystal's structure and ground state.", "r²SCAN can make the volume of a compound of divalent Eu 5% too small. It also binds trivalent Eu too weakly, by about 0.6 eV for each Eu atom beyond its usual error, in our test against measurement."], "caution": "Some of these results are doubtful; see the notes after them.", "values": {"mean_surface_energy_J_per_m2": null, "work_function_eV": null}, "structure": {"cell": {"a": 6.277, "c": 19.092}, "sites": [["Eu", "2a", 0, 0, 0.25], ["Au", "6f", 0.5, 0, 0], ["C", "12k", 0.361, 0, 0.0932], ["O", "6g", 0.6173, 0, 0.25], ["N", "12k", 0.2767, 0, 0.1473], ["H", "12k", 0.4755, 0, 0.7093]], "relaxed_in": "r²SCAN+rVV10", "starting_structure": "a measured one from the Crystallography Open Database", "slab": {"atoms": 200, "thickness_A": 18.9, "surface_cell": {"a": 6.27, "b": 21.97, "gamma": 90.0}}}, "ground_state": {"method": "r²SCAN+rVV10", "program": "dft", "energy_above_hull_meV_per_atom": 274, "magnetic_order": "ferromagnetic", "kind_of_order_is_decided_in_this_method": false}, "notes_on_the_results": {"notes": ["Those differ slightly, which adds to the error of any difference between the runs, and can by itself fail a check.", "More than 3.5 Å below the face, neighbouring atoms move 1.1 Å against each other as the slab relaxes, so it may no longer be a piece of this crystal. So its figures are unreliable, and none is given as a value.", "The remaining notes are on the crystal's structure and ground state.", "Its volume ends 7% smaller than in the measured structure from which it began.", "Its Eu has a moment of about 6 μB, which marks it as trivalent, or nearly so. The real trivalent ion has no moment in its ground state, since its orbital moment, which is left out here, cancels its spin. r²SCAN+rVV10 also puts its one empty majority-spin 4f level at or just above the Fermi level, which closes any real gap or makes it far too narrow.", "The magnetic order is undecided, since the lowest states are too close to rank with confidence.", "A distortion to a lower symmetry shifts atoms by up to 0.02 Å, which is averaged out in the structure that is given.", "The ground state's Fermi level lies about 0.2 eV below a gap of about 1.7 eV, with 2 holes between them for every 50 atoms. A functional without exact exchange, or a high symmetry, can spread out a carrier that the real crystal traps. r²SCAN puts europium's filled 4f states too high, which often closes a gap, and then makes its magnetic order unreliable. In that functional the crystal's electrons nearly fill whole bands, so the real one may well be a semiconductor.", "r²SCAN+rVV10 can choose the wrong magnetic order in a metal."], "on_the_method": {"known_error": "None applies, since it gives no value."}}, "run_times": {"this_property": ["The learned potential PET-OMat, first guess at the structure, which DFT may not use (100 atoms): 12 s on 4 vCPUs (Intel Xeon).", "The learned potential PET-OMat, screening and relaxations of candidate slabs, 4 runs: from 13 s (at most 96 atoms) to 26 min (at most 200 atoms, 7 faces) on 16 vCPUs, summing to 50 min.", "r²SCAN+rVV10 relaxation in a fixed cell (100 atoms, 12 k-points, spin-polarised, cell with vacuum, 8 steps): 11 min on 16 vCPUs (Intel Xeon).", "r²SCAN+rVV10 relaxation in a fixed cell, 2 runs (200 atoms, spin-polarised, cell with vacuum): 59 min (12 k-points, 18 steps) and 76 min (6 k-points, 21 steps) on 32 vCPUs (Intel Xeon).", "r²SCAN+rVV10 single point, 2 runs (100 atoms, spin-polarised): 3.9 min (189 k-points) and 5.2 min (27 k-points, cell with vacuum) on 16 vCPUs (AMD EPYC).", "r²SCAN+rVV10 single point, 3 runs (spin-polarised): from 7.8 min (100 atoms, 195 k-points) to 30 min (200 atoms, 15 k-points, cell with vacuum) on 32 vCPUs, summing to 48 min.", "r²SCAN+rVV10 single point (100 atoms, 162 k-points, spin-polarised): 12 min on 32 vCPUs (Intel Xeon).", "Together these used 123 vCPU-hours.", "These runs were for 3 cuts of its faces together."]}}